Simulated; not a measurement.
{"series": "Exchange of hydroxide, oxide or water for C₂H₂O₄, to give Hf(IV) with 1 × oxalate, at a net charge of q", "what_changes": "the net charge q, by protons", "about": "These values are gathered from the members' own records, and the series may have further members that aren't given here. A pair of members is compared in the methods that have both. The methods disagree on it if two put it in opposite orders, each by more than any stated margin, and it's otherwise too close to tell if one is within that margin. Signs are counted likewise. A percentage is null where the mean size is within the margin. Agreement between methods doesn't show that they're right.", "quantities": [{"quantity": "log₁₀ K of exchange, with 12 outer waters", "methods_and_checks": ["Single points in def2-TZVPD and SMD water, with any CCSD(T) in a local approximation (DLPNO) and near its basis limit, on B3LYP-D4's structures and vibrations of the lowest forms that a learned potential proposed, at 25 °C. Any CCSD(T) has ωB97M-V's outer waters. All methods share their arrangements, which scatter by about 6 kJ/mol a solute, so small differences between members may be chance. We found too few measured constants of this sort to check it. As a rough guide, this is the check of our binding constants. Against 553 binding constants that were measured, or follow from measured constants, ωB97M-V's values with 12 outer waters were 2.5 powers of ten off on average (50% of their mean size), with a mean error of +1.8."], "members": [{"member": "q = +2", "note": "[Hf(OH)₂(H₂O)₆]²⁺ + C₂H₂O₄ ⇌ [Hf(C₂O₄)(H₂O)₆]²⁺ + 2 H₂O.", "ωB97M-V": 12.9, "PBE0-D3(BJ)": 13.8, "r²SCAN-D4": 11.9, "CCSD(T)": 14.4}, {"member": "q = 0", "note": "[Hf(OH)₄(H₂O)₂] + C₂H₂O₄ ⇌ [Hf(C₂O₄)(OH)₂(H₂O)₃] + H₂O.", "ωB97M-V": 15.7, "PBE0-D3(BJ)": 14.7, "r²SCAN-D4": 14.6, "CCSD(T)": 15.6}, {"member": "q = −2", "note": "[Hf(OH)₆]²⁻ + C₂H₂O₄ ⇌ [Hf(C₂O₄)(OH)₄]²⁻ + 2 H₂O. Its record lists a doubt.", "ωB97M-V": 15.8, "PBE0-D3(BJ)": 16.2, "r²SCAN-D4": 14.1, "CCSD(T)": 16.2}], "agreement": {"margin": 0.5, "all methods": {"on_each_member's_sign": {"agree": 3, "disagree": 0}, "on_each_pair's_order": {"agree": 2, "disagree": 0, "too_close_to_tell": 1}}, "PBE0-D3(BJ) against ωB97M-V": {"on_each_member's_sign": {"agree": 3, "disagree": 0}, "on_each_pair's_order": {"agree": 2, "disagree": 0, "too_close_to_tell": 1}, "mean_difference": 0.1, "mean_absolute_difference_as_percent_of_the_mean_size": 5.2, "mean_absolute_difference_in_changes_between_members_as_percent_of_their_mean_size": 65.5}, "r²SCAN-D4 against ωB97M-V": {"on_each_member's_sign": {"agree": 3, "disagree": 0}, "on_each_pair's_order": {"agree": 2, "disagree": 0, "too_close_to_tell": 1}, "mean_difference": -1.27, "mean_absolute_difference_as_percent_of_the_mean_size": 8.6, "mean_absolute_difference_in_changes_between_members_as_percent_of_their_mean_size": 24.1}, "CCSD(T) against ωB97M-V": {"on_each_member's_sign": {"agree": 3, "disagree": 0}, "on_each_pair's_order": {"agree": 2, "disagree": 0, "too_close_to_tell": 1}, "mean_difference": 0.6, "mean_absolute_difference_as_percent_of_the_mean_size": 4.5, "mean_absolute_difference_in_changes_between_members_as_percent_of_their_mean_size": 55.2}}}, {"quantity": "log₁₀ K of exchange, with no outer waters", "methods_and_checks": ["Single points in def2-TZVPD and SMD water, with any CCSD(T) in a local approximation (DLPNO) and near its basis limit, on B3LYP-D4's structures and vibrations of the lowest forms that a learned potential proposed, at 25 °C. Each species' form was chosen by ωB97M-V, allowing for outer waters, and so needn't be its lowest without them, or in another method. We found too few measured constants of this sort to check it. As a rough guide, this is the check of our binding constants. Against 553 binding constants that were measured, or follow from measured constants, ωB97M-V's values with no outer waters were 9.3 powers of ten off on average (185% of their mean size), with a mean error of +9.3."], "members": [{"member": "q = +2", "note": "[Hf(OH)₂(H₂O)₆]²⁺ + C₂H₂O₄ ⇌ [Hf(C₂O₄)(H₂O)₆]²⁺ + 2 H₂O.", "ωB97M-V": 12.0, "PBE0-D3(BJ)": 12.1, "r²SCAN-D4": 10.9, "LC-ωPBE-D3(BJ)": 13.1, "CCSD(T)": 13.4}, {"member": "q = 0", "note": "[Hf(OH)₄(H₂O)₂] + C₂H₂O₄ ⇌ [Hf(C₂O₄)(OH)₂(H₂O)₃] + H₂O.", "ωB97M-V": 15.4, "PBE0-D3(BJ)": 14.5, "r²SCAN-D4": 14.9, "LC-ωPBE-D3(BJ)": 15.2, "CCSD(T)": 15.2}, {"member": "q = −2", "note": "[Hf(OH)₆]²⁻ + C₂H₂O₄ ⇌ [Hf(C₂O₄)(OH)₄]²⁻ + 2 H₂O. Its record lists a doubt.", "ωB97M-V": 26.4, "PBE0-D3(BJ)": 27.5, "r²SCAN-D4": 26.6, "LC-ωPBE-D3(BJ)": 27.4, "CCSD(T)": 26.8}], "agreement": {"margin": 0.5, "all methods": {"on_each_member's_sign": {"agree": 3, "disagree": 0}, "on_each_pair's_order": {"agree": 3, "disagree": 0}}, "PBE0-D3(BJ) against ωB97M-V": {"on_each_member's_sign": {"agree": 3, "disagree": 0}, "on_each_pair's_order": {"agree": 3, "disagree": 0}, "mean_difference": 0.1, "mean_absolute_difference_as_percent_of_the_mean_size": 3.9, "mean_absolute_difference_in_changes_between_members_as_percent_of_their_mean_size": 13.9}, "r²SCAN-D4 against ωB97M-V": {"on_each_member's_sign": {"agree": 3, "disagree": 0}, "on_each_pair's_order": {"agree": 3, "disagree": 0}, "mean_difference": -0.467, "mean_absolute_difference_as_percent_of_the_mean_size": 3.3, "mean_absolute_difference_in_changes_between_members_as_percent_of_their_mean_size": 9.0}, "LC-ωPBE-D3(BJ) against ωB97M-V": {"on_each_member's_sign": {"agree": 3, "disagree": 0}, "on_each_pair's_order": {"agree": 3, "disagree": 0}, "mean_difference": 0.633, "mean_absolute_difference_as_percent_of_the_mean_size": 4.3, "mean_absolute_difference_in_changes_between_members_as_percent_of_their_mean_size": 9.0}, "CCSD(T) against ωB97M-V": {"on_each_member's_sign": {"agree": 3, "disagree": 0}, "on_each_pair's_order": {"agree": 3, "disagree": 0}, "mean_difference": 0.533, "mean_absolute_difference_as_percent_of_the_mean_size": 3.7, "mean_absolute_difference_in_changes_between_members_as_percent_of_their_mean_size": 11.1}}}, {"quantity": "the product's shortest bond from the centre to that ligand, in Å", "methods_and_checks": ["B3LYP-D4 in C-PCM water, with no outer waters. Each species' form was chosen by ωB97M-V, allowing for outer waters, and so needn't be its lowest without them, or in another method."], "members": [{"member": "q = +2", "note": "In [Hf(C₂O₄)(H₂O)₆]²⁺.", "B3LYP-D4": 2.118}, {"member": "q = 0", "note": "In [Hf(C₂O₄)(OH)₂(H₂O)₃].", "B3LYP-D4": 2.186}, {"member": "q = −2", "note": "In [Hf(C₂O₄)(OH)₄]²⁻.", "B3LYP-D4": 2.234}]}]}